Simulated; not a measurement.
{"formula": "CuTaO3F", "space_group": "P-1", "property": "magnetic ground state among collinear orders", "method": {"name": "r²SCAN+U (U = 3 eV on Cu)", "program": "dft", "known_error": "It can choose the wrong order, or give one to a crystal that really has none, and on three antiferromagnets of divalent Cu in our tests, r²SCAN with a U made the strongest coupling 1.3 to 1.9 times the measured one. Its competing phases and elements may have used one too. Put on one zero, their energies agreed within 0.13 meV per atom in nine of ten, but about one magnetic run in fifty ended in another state."}, "notes": ["The moments are spins alone, and a site's is that within a sphere whose radius is about 0.4 of its atom's shortest bond.", "A label such as O1 counts that element's sites, in the structure's order.", "The values with spin–orbit coupling rest on a further run, with no atom moved and the spins started along c. All the others leave it out.", "In our tests on ten oxides and oxychlorides of divalent Cu, the gap in r²SCAN with a U missed measured ones by 0.4 eV on average, and was from 1.0 too narrow to 0.4 too wide."], "caution": "Some of these results are doubtful; see the notes after them.", "structure": {"cell": {"a": 3.783, "b": 6.595, "c": 6.593, "alpha": 67.03, "beta": 86.93, "gamma": 81.8}, "sites": [["Cu", "2i", 0.2134, 0.3567, 0.1915], ["Ta", "2i", 0.2361, 0.1615, 0.781], ["O", "2i", 0.1802, 0.3946, 0.8878], ["O", "2i", 0.2238, 0.3073, 0.4896], ["O", "2i", 0.2515, 0.9185, 0.1439], ["F", "2i", 0.3284, 0.8511, 0.7598]], "relaxed_in": "r²SCAN+U (U = 3 eV on Cu)", "starting_structure": "a calculated one from the Open Quantum Materials Database"}, "values": {"magnetic_order": "antiferromagnetic", "kind_of_order_is_decided_in_this_method": true, "net_moment_μB_per_formula_unit": 0.0, "site_moments_μB": {"Cu": [0.74, -0.74], "O1": [0.12, -0.12], "O2": [0.05, -0.05], "F": [0.04, -0.04]}, "with_spin_orbit": {"sizes_of_spin_moments_μB": {"Cu": 0.73}}, "without_it_on_the_same_k_points": {"sizes_of_spin_moments_μB": {"Cu": 0.74}}, "list_of_orders": [{"order": "the ground state's order (spins opposed in none of the Cu–Cu pairs at 2.90 Å, none at 3.39 Å, all at 5.15 Å and none at 5.21 Å)", "energy_meV_per_magnetic_atom": -1.9}, {"order": "spins opposed in none of the Cu–Cu pairs at 2.90 Å, all at 3.39 Å, all at 5.15 Å and none at 5.21 Å", "energy_meV_per_magnetic_atom": -1.8}, {"order": "spins opposed in none of the Cu–Cu pairs at 2.90 Å, none at 3.39 Å, none at 5.15 Å and all at 5.21 Å", "energy_meV_per_magnetic_atom": -1.4}, {"order": "spins opposed in none of the Cu–Cu pairs at 2.90 Å, all at 3.39 Å, none at 5.15 Å and all at 5.21 Å", "energy_meV_per_magnetic_atom": -1.4}, {"order": "parallel spins", "energy_meV_per_magnetic_atom": 0}, {"order": "spins opposed in all of the Cu–Cu pairs at 2.90 Å, none at 3.39 Å, all at 5.15 Å and all at 5.21 Å", "energy_meV_per_magnetic_atom": 3.4}]}, "ground_state": {"method": "r²SCAN+U", "program": "dft", "energy_above_hull_meV_per_atom": 36}, "notes_on_the_results": {"notes": ["By their coarse meshes of k-points, the list's energies can be several meV off.", "Spins are parallel out to 3.78 Å, and opposed in all of the Cu–Cu pairs at 5.15 Å and in none at 5.21 Å. The spins form (010) layers 1.7 to 4.3 Å apart, two up and two down.", "This is the lowest state found from 17 collinear starts. The list's distances and energies, per Cu, are from rougher runs with fewer k-points, on the structure relaxed from parallel spins. With the full k-points, and relaxed only where that promised a gain, this state lies 1.9 meV per Cu below parallel spins. Relaxing this order promised next to no gain, so its structure is the one to which the parallel start relaxed. The list leaves out further states, from −0.2 up.", "The electrons with a U may settle in several states, and this is the lowest that a search found in this cell."]}}